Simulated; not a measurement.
{"formula": "HfZrO4", "space_group": "P-1", "property": "a dopant's or impurity's charge states, levels and formation energy", "of": {"defect": "Sr on Zr's site"}, "series": ["Guests on Zr's site in HfZrO4 (P-1)", "Sr on Zr's site in different crystals"], "results": {"r²SCAN": {"method": {"name": "r²SCAN supercell at one k-point, searched from several starting structures in PBEsol, corrected for its size, and set against HSE06's band edges, with the energies of the states that are stable or nearly so from a larger supercell of 144 atoms", "program": "VASP 6.6.1 for the supercells and the alignment of the band edges, and our DFT code for the host's permittivities, gap in HSE06 and competing phases, with our own scripts for the search, the relaxations and the size correction", "known_error": "As it's run here, against 16 measured levels of s and p elements on a site (12 in Si or Ge), this method was 0.09 eV off on average, or 7% of the gap (34% at worst), where guessing mid-gap is 31% off. That passed our mark. It gave no value for 2 more. The tests of the method as it's run here weren't blind: the calculation, and our rules for which values count, were refined after results on those cases had been seen, though nothing was fitted to them. Localised holes have come out as much as 0.8 eV too deep, which for Zn in Ga₂O₃ was 108% of the measured depth. Formation energies were checked only for 8 interstitial 3d metals in Si, and were 0.43 eV (16%) from measured ones on average, and mostly too low.", "formation_energies": "They are VASP's, all raised by 0.09 eV, which is our DFT code's difference from it on single points at a charge of −2, each with its own elements. That is because VASP's PAW files here are lighter."}, "values": {"host_band_gap_in_HSE06_eV": 5.38, "stable_charges": [0, -1, -2], "further_charges_may_be_stable": true, "transition_levels": [{"charges": "0/-1", "above_valence_band_eV": null, "below_conduction_band_eV": null}, {"charges": "-1/-2", "rests_on": "the carrier's orbital in the distorted cell without it, which avoids self-interaction", "above_valence_band_eV": 1.35, "below_conduction_band_eV": 4.03, "kind": "hole localised at the defect"}], "formation_energy_with_fermi_level_at_valence_band_top_eV": {"0": 4.54, "-1": 5.46, "-2": 6.81}, "formation_energy_with_fermi_level_in_mid_gap_eV": 1.43, "growth_for_these_energies": {"favours_the_defect": "most", "chemical_potentials_from_elements_at_0_K_eV": {"Sr": -5.72, "Zr": -9.04}, "in_equilibrium_with": ["O₂ gas at 1000 K and 1 bar", "solid SrHfO₃ from the Materials Project", "solid ZrO₂ from the Materials Project", "solid HfO₂ from the Materials Project"]}, "unpaired_electrons": {"0": 0, "-1": 1, "-2": 0}, "capture_of_a_carrier": {"charge_before": -1, "captures": "electron", "zero_phonon_line_eV": 4.03, "relaxation_energy_eV": 1.34, "mean_phonon_energy_meV": 65, "huang_rhys_factor": 20.7, "classical_barrier_to_nonradiative_capture_eV": 1.34, "emission_peak_if_radiative_eV": 2.68, "emission_width_at_300_K_eV": 0.75}}, "bader_charges": {"method": "Bader's partition of r²SCAN's density in our DFT code, on VASP's structures and spins, in units of e. They are usually much smaller than formal charges.", "by_the_cell's_charge": {"0": {"guest": 1.58, "atom_that_it_replaces": 2.69, "nearest_neighbours": [{"element": "O", "count": 7, "mean_charge": -1.19, "in_the_perfect_crystal": -1.36}]}, "−2": {"guest": 1.57, "atom_that_it_replaces": 2.69, "nearest_neighbours": [{"element": "O", "count": 7, "mean_charge": -1.36, "in_the_perfect_crystal": -1.36}]}}}, "second_code": {"method": "Our DFT code repeated the stable states in r²SCAN as single points on VASP's structures and spins, with its own PAW files and its own energies of the elements. It then searched each for a lower electronic state, with the spin free and the atoms held. The structures, the band edges, any change in a larger supercell and any hydrogen-like estimate are taken from the first calculation, so those aren't checked. For a localised carrier only the closed shell at its structure was repeated, since its energy is taken from that.", "levels_above_valence_band": {"(−1/−2)": {"VASP_eV": 1.35, "dft_eV": 1.35, "difference_as_percent_of_the_gap": -0.1}}, "formation_energy_from_the_elements_in_mid_gap": {"VASP_eV": 4.67, "dft_eV": 4.76, "difference_as_percent": 2.0}, "search_by_charge": {"0": "It found no state more than 0.05 eV lower.", "−2": "It found no state more than 0.05 eV lower."}}}, "HSE06": {"method": {"name": "HSE06 supercell at one k-point, with the atoms relaxed from where r²SCAN left them after a search in PBEsol, and also from where the other hybrid did, and corrected for its size, with r²SCAN's changes of energy in a larger supercell of 144 atoms", "program": "Our DFT code, after the semilocal runs in VASP 6.6.1, with our own scripts for the search, the relaxations and the size correction", "known_error": "As it's run here, against 18 measured levels of s and p elements on a site (13 in Si or Ge), this method was 0.08 eV off on average, or 9% of the gap (36% at worst), and mostly too high, where guessing mid-gap is 32% off. That passed our mark. The tests of the method as it's run here weren't blind: the calculation, and our rules for which values count, were refined after results on those cases had been seen, though nothing was fitted to them. It usually binds a localised hole less deeply than the study in r²SCAN does."}, "values": {"host_band_gap_eV": 5.45, "stable_charges": [1, 0, -2], "further_charges_may_be_stable": true, "transition_levels": [{"charges": "+1/0", "above_valence_band_eV": 0.83, "below_conduction_band_eV": 4.61}, {"charges": "0/-2", "above_valence_band_eV": 1.27, "below_conduction_band_eV": 4.18}]}}, "DD-RSH-CAM": {"method": {"name": "DD-RSH-CAM supercell at one k-point, with the atoms relaxed from where r²SCAN left them after a search in PBEsol, and also from where the other hybrid did, and corrected for its size, with r²SCAN's changes of energy in a larger supercell of 144 atoms", "program": "Our DFT code, after the semilocal runs in VASP 6.6.1, with our own scripts for the search, the relaxations and the size correction", "known_error": "As it's run here, against 16 measured levels of s and p elements on a site (13 in Si or Ge), this method was 0.10 eV off on average, or 10% of the gap (42% at worst), and mostly too high, where guessing mid-gap is 31% off. That passed our mark. It gave no value for 2 more. The tests of the method as it's run here weren't blind: the calculation, and our rules for which values count, were refined after results on those cases had been seen, though nothing was fitted to them. Localised holes have come out over 1 eV too deep, which for Li in MgO is over 150% of the measured depth."}, "values": {"host_band_gap_eV": 6.53, "stable_charges": [1, 0, -2], "further_charges_may_be_stable": true, "transition_levels": [{"charges": "+1/0", "above_valence_band_eV": 1.57, "below_conduction_band_eV": 4.96}, {"charges": "0/-2", "above_valence_band_eV": 1.97, "below_conduction_band_eV": 4.56}]}}}, "agreement": "The functionals r²SCAN, HSE06 and DD-RSH-CAM agree that this defect can turn negative (an acceptor level), but not on whether it can also turn positive (a donor level): in r²SCAN it is stable at a charge of 0, −1 and −2; in HSE06 and DD-RSH-CAM at +1, 0 and −2. A level counts here however deep it is, and needn't dope the crystal. In r²SCAN a state at a disputed charge isn't counted, so that difference may not be real. Further charges may be stable in each. Of the levels that can be compared, (+1/0) differs most: HSE06 and DD-RSH-CAM put it 15% and 24% of the way up their gaps, and differ by 9% of the gap. Levels that aren't settled in r²SCAN are left out of this comparison, and may differ more. These results aren't independent: the hybrids start from r²SCAN's structures and spins, or from each other's, and try no other charge, and r²SCAN takes HSE06's band edges.", "formation_energy_from_the_elements_in_mid_gap": {"about": "The guest comes from its element at 0 K, and any atom that it replaces returns to its own, so no compound limits their chemical potentials. The Fermi level is in the middle of HSE06's gap, and each method has its own lowest charge there. The elements have r²SCAN's structures and magnetic orders in each method, but for weak moments and moves worth under 0.05 eV, and any change that r²SCAN found in a larger supercell is added in each. Unless it's noted otherwise, the r²SCAN and rev-vdW-DF2 values are VASP's, shifted by our DFT code's difference from it on single points in r²SCAN. The HSE06 value comes from the same code and supercells as its levels, with no dispersion forces. The rev-vdW-DF2 value comes from single points in VASP on r²SCAN's structures and spins, at each charge within 0.5 eV of the lowest in r²SCAN. HSE06's and rev-vdW-DF2's formation energies haven't been checked against measurements. HSE06's value rests on elemental Zr, and a hybrid is poorly suited to a metal with partly filled d bands.", "r²SCAN": {"program": "VASP, shifted towards our DFT code", "charge": -2, "energy_eV": 4.76}, "HSE06": {"program": "our DFT code", "charge": -2, "energy_eV": 4.9, "by_charge_with_fermi_level_at_valence_band_top_eV": {"+1": 6.98, "0": 7.81, "−2": 10.35}}, "rev-vdW-DF2": {"program": "VASP, shifted towards our DFT code", "charge": -2, "energy_eV": 4.33}, "agreement": {"on_the_sign": "they agree", "spread_eV": 0.57, "spread_as_percent_of_the_mean_size": 12}}, "explaining_quantities": {"about": "These are for the first supercell, and the charges that came out stable, except those whose energy is only an estimate. Each functional relaxes from the last one's structure, and stops once it's predicted to gain under 8 meV more (16 in r²SCAN, after its first step), so distances may be a few hundredths of an Å off its own minimum, or still the last one's. One k-point can split bonds that should be equal, by as much as 6% for a soft centre in a narrow gap, and so a splitting of that size doesn't show a real distortion. A guest's move off its site may be false too. Orbitals are Kohn–Sham ones at the supercell's one k-point, which misses the band edges, and count from that functional's own valence-band top with no correction for the cell's charge, so they aren't transition levels. The nearest atoms needn't all be bonded.", "host_band_edges_on_r²SCAN's_structure_with_the_mean_potentials_aligned": {"r²SCAN": {"valence_band_top_eV": 0.0, "conduction_band_bottom_eV": 4.29}, "HSE06": {"valence_band_top_eV": -0.7, "conduction_band_bottom_eV": 4.68}}, "host_static_permittivity_in_r²SCAN_principal_values": [15.5, 19.6, 21.4], "r²SCAN": {"moments_and_shares": "within VASP's atomic spheres", "nearest_atoms_of_the_replaced_atom_Å": {"O": [2.06, 2.07, 2.15, 2.16, 2.18, 2.26, 2.27]}, "by_charge": {"0": {"nearest_atoms_Å": {"O": [2.28, 2.29, 2.4, 2.4, 2.4, 2.43, 2.49]}, "guest_off_its_site_Å": 0.19, "largest_move_of_a_host_atom_Å": 1.46, "the_cell's_moment_μB": 0, "highest_filled_orbital": {"eV": -0.06, "percent_on_the_guest": 1}, "lowest_empty_orbital": {"eV": 3.9, "percent_on_the_guest": 0}}, "-1": {"nearest_atoms_Å": {"O": [2.28, 2.32, 2.35, 2.4, 2.42, 2.48, 2.48]}, "guest_off_its_site_Å": 0.16, "largest_move_of_a_host_atom_Å": 0.49, "percent_of_the_trapped_carrier_on_the_guest": 5}, "-2": {"no_atom_moved_in_this_functional": true, "nearest_atoms_Å": {"O": [2.27, 2.29, 2.33, 2.42, 2.43, 2.44, 2.46]}, "guest_off_its_site_Å": 0.09, "largest_move_of_a_host_atom_Å": 0.27, "the_cell's_moment_μB": 0, "highest_filled_orbital": {"eV": 0.02, "percent_on_the_guest": 0}, "lowest_empty_orbital": {"eV": 4.52, "percent_on_the_guest": 0}}}}, "HSE06": {"moments_and_shares": "Hirshfeld's and Voronoi's, in our DFT code", "nearest_atoms_of_the_replaced_atom_Å": {"O": [2.05, 2.06, 2.14, 2.16, 2.17, 2.26, 2.27]}, "by_charge": {"+2": {"is_settled": false, "nearest_atoms_Å": {"O": [2.24, 2.29, 2.38, 2.38, 2.43, 2.52, 2.6]}, "guest_off_its_site_Å": 0.12, "largest_move_of_a_host_atom_Å": 1.25, "the_cell's_moment_μB": 0, "highest_filled_orbital": {"eV": -0.1, "percent_on_the_guest": 0}, "lowest_empty_orbital": {"eV": 4.6, "percent_on_the_guest": 2}}, "+1": {"nearest_atoms_Å": {"O": [2.25, 2.26, 2.35, 2.39, 2.43, 2.45, 2.52]}, "guest_off_its_site_Å": 0.23, "largest_move_of_a_host_atom_Å": 1.21, "the_cell's_moment_μB": 1, "moment_on_the_guest_μB": 0.02, "highest_filled_orbital": {"eV": -0.09, "percent_on_the_guest": 0}, "lowest_empty_orbital": {"eV": 2.01, "percent_on_the_guest": 2}}, "0": {"nearest_atoms_Å": {"O": [2.28, 2.29, 2.39, 2.4, 2.4, 2.41, 2.48]}, "guest_off_its_site_Å": 0.19, "largest_move_of_a_host_atom_Å": 1.46, "the_cell's_moment_μB": 0, "highest_filled_orbital": {"eV": -0.05, "percent_on_the_guest": 1}, "lowest_empty_orbital": {"eV": 5.48, "percent_on_the_guest": 1}}, "-2": {"nearest_atoms_Å": {"O": [2.27, 2.29, 2.32, 2.41, 2.43, 2.44, 2.45]}, "guest_off_its_site_Å": 0.1, "largest_move_of_a_host_atom_Å": 0.27, "the_cell's_moment_μB": 0, "highest_filled_orbital": {"eV": 0.0, "percent_on_the_guest": 0}, "lowest_empty_orbital": {"eV": 5.69, "percent_on_the_guest": 0}}}}, "DD-RSH-CAM": {"moments_and_shares": "Hirshfeld's and Voronoi's, in our DFT code", "nearest_atoms_of_the_replaced_atom_Å": {"O": [2.05, 2.06, 2.13, 2.15, 2.16, 2.26, 2.28]}, "by_charge": {"+2": {"is_settled": false, "nearest_atoms_Å": {"O": [2.25, 2.3, 2.39, 2.39, 2.43, 2.52, 2.63]}, "guest_off_its_site_Å": 0.13, "largest_move_of_a_host_atom_Å": 1.3, "the_cell's_moment_μB": 0, "highest_filled_orbital": {"eV": -0.11, "percent_on_the_guest": 0}, "lowest_empty_orbital": {"eV": 5.96, "percent_on_the_guest": 2}}, "+1": {"nearest_atoms_Å": {"O": [2.25, 2.26, 2.35, 2.39, 2.43, 2.45, 2.53]}, "guest_off_its_site_Å": 0.25, "largest_move_of_a_host_atom_Å": 1.27, "the_cell's_moment_μB": 1, "moment_on_the_guest_μB": 0.02, "highest_filled_orbital": {"eV": -0.1, "percent_on_the_guest": 0}, "lowest_empty_orbital": {"eV": 3.52, "percent_on_the_guest": 3}}, "0": {"nearest_atoms_Å": {"O": [2.27, 2.29, 2.4, 2.4, 2.41, 2.41, 2.47]}, "guest_off_its_site_Å": 0.19, "largest_move_of_a_host_atom_Å": 1.48, "the_cell's_moment_μB": 0, "highest_filled_orbital": {"eV": -0.05, "percent_on_the_guest": 1}, "lowest_empty_orbital": {"eV": 6.62, "percent_on_the_guest": 1}}, "-2": {"nearest_atoms_Å": {"O": [2.27, 2.29, 2.33, 2.41, 2.43, 2.44, 2.46]}, "guest_off_its_site_Å": 0.1, "largest_move_of_a_host_atom_Å": 0.28, "the_cell's_moment_μB": 0, "highest_filled_orbital": {"eV": 0.0, "percent_on_the_guest": 0}, "lowest_empty_orbital": {"eV": 6.77, "percent_on_the_guest": 0}}}}}, "structure": {"host": {"relaxed_in": "r²SCAN", "relaxed_by": "our DFT code", "cell": {"a": 5.133, "b": 5.204, "c": 5.312, "alpha": 89.89, "beta": 80.57, "gamma": 89.85}, "sites": [["Hf", "2i", 0.2229, 0.4587, 0.2084], ["Zr", "2i", 0.2246, 0.0427, 0.7095], ["O", "2i", 0.0505, 0.7554, 0.9784], ["O", "2i", 0.052, 0.7403, 0.4782], ["O", "2i", 0.4289, 0.167, 0.3435], ["O", "2i", 0.4318, 0.3345, 0.8447]], "starting_structure": "an ordered model of a disordered alloy, made by putting other elements into a structure from the Materials Project or the Crystallography Open Database and relaxing it with the learned potential PET-OMat"}, "defect_in_r²SCAN": {"supercell_vectors_Å": [[-6.006, 5.199, -5.218], [-6.042, -5.209, -5.214], [-3.35, 0.023, 10.493]], "the_16_nearest_atoms_from_the_guest_by_charge_Å": {"0": [["O", 2.08, -0.87, -0.34], ["O", -0.83, -1.51, 1.51], ["O", -1.27, -1.51, -1.36], ["O", -1.12, 1.32, 1.67], ["O", 0.99, 1.06, -1.92], ["O", 1.05, 2.05, -0.78], ["O", -1.73, 1.35, -1.17], ["Hf", -2.3, -2.46, 0.36], ["Zr", 2.61, -0.36, -2.26], ["Zr", -1.81, -0.29, 2.99], ["Hf", -2.2, 2.74, 0.33], ["O", 1.5, 0.79, 3.14], ["Hf", -0.5, 2.39, -2.62], ["Zr", -2.76, -0.31, -2.31], ["O", 1.19, -1.69, -2.96], ["Hf", 0.3, 2.4, 2.68]], "-1": [["O", 1.12, 1.86, 0.7], ["O", -0.87, -1.52, 1.53], ["O", 2.12, -0.95, -0.38], ["O", 0.68, 0.75, -2.18], ["O", -1.3, -1.6, -1.27], ["O", -1.3, 1.25, 1.7], ["O", -1.77, 1.33, -1.11], ["Zr", 2.37, -0.27, -2.37], ["Hf", 0.37, 2.31, 2.55], ["Hf", -2.34, -2.51, 0.42], ["Zr", -2.74, -0.32, -2.18], ["Hf", -2.27, 2.67, 0.39], ["Hf", -0.52, 2.27, -2.66], ["Zr", -1.87, -0.31, 3.01], ["O", 2.04, -1.85, 2.28], ["O", -3.49, -0.94, -0.25]], "-2": [["O", 1.98, -1.04, -0.38], ["O", 1.2, 1.81, 0.72], ["O", -0.79, -1.56, 1.54], ["O", 0.77, 0.74, -2.17], ["O", -1.24, -1.64, -1.28], ["O", -1.73, 1.31, -1.12], ["O", -1.24, 1.22, 1.73], ["Zr", 2.45, -0.37, -2.25], ["Hf", -2.27, -2.54, 0.43], ["Hf", 0.45, 2.26, 2.56], ["Hf", -2.19, 2.65, 0.4], ["Zr", -2.67, -0.35, -2.2], ["Hf", -0.45, 2.22, -2.66], ["Zr", -1.8, -0.36, 3.03], ["O", -3.4, -0.97, -0.24], ["O", 2.14, -1.9, 2.3]]}}}, "notes": {"on all the methods": ["Charges from +2 to −2 were calculated, in a supercell of 72 atoms whose images lie 9.5 Å apart. There, at one mean-value k-point, away from Γ, VASP relaxed 92 defect structures with PBEsol, and then, with r²SCAN, the best at each charge that the defect held. A relaxation stops, often at its first step in the second functional, once it is predicted to gain under 4 meV more in the first or 8 meV in the second (16 after its first step), and that gain is counted. One that runs out of steps may have up to 50 meV left. The size correction (after Kumagai and Oba) uses a static permittivity of 16 to 21 by axis. Of the structures in PBEsol, 40 began from random distortions, at charges of +2, +1, 0 and −2, and 34 of these came to no usable end. Where PBEsol left other forms near the best there, the lowest few were relaxed in r²SCAN too. That stage found no clearly lower state that is counted.", "Only the nearest neighbours are listed, so longer bonds may be left out.", "Every value leaves out spin–orbit coupling, which in r²SCAN hardly changes the host's gap.", "The host was relaxed with its symmetry kept. On a coarser k-mesh that both codes took, VASP's gap with the supercell's PAW files differs from our DFT code's in HSE06 by −0.027 eV (−0.5%), and in DD-RSH-CAM by −0.047 eV (−0.7%). The conduction-band bottom is set by our DFT code's gap, so depths below it from VASP's cells would change by as much against VASP's own.", "DD-RSH-CAM's share of exact exchange comes from the electronic permittivity in r²SCAN, and wasn't made self-consistent. Fitted to the screening in the random-phase approximation on r²SCAN's bands, its inverse range is 1.49 Å⁻¹.", "The search can still miss a lower structure. In 91 settled defects of a random sample, twelve further random starting structures at each charge that they held lowered the least energy at some Fermi level by over 0.1 eV in 11, in r²SCAN's first supercell. The median of those falls was 0.4 eV (17% of the gap), and the largest 1.9 eV. Counting unstable charges too, 27 of 424 states fell by over 0.1 eV. This record's values include no such further random structures.", "To scale any error here, 0.1 eV is 1.9% of this crystal's gap in HSE06. The tests and other runs of ours that the methods' notes cite mostly used earlier builds of the programs."], "on r²SCAN": ["Aligned by the mean electrostatic potential, HSE06's valence-band top lies 0.70 eV below r²SCAN's, and its conduction-band bottom 0.39 eV above r²SCAN's, whose gap is 4.29 eV with the supercell's settings. Unless it is said below, a deep level stays put while those edges move, so its depth changes by that edge's shift.", "With r²SCAN, VASP also relaxed the states that are stable or nearly so in a larger supercell, of 144 atoms whose images lie 12.4 Å apart, and corrected them likewise. That changed their energies by +0.05 eV at 0, −0.03 eV at −1 with the hole trapped and −0.05 eV at −2. The results include those changes, while the structures and the relaxation that follows a capture are the first cell's. Any other charge takes the change of the nearest one that was repeated without a trapped carrier. Counting from the valence-band top, the first cell alone gave (0/−1) unsettled at 0.99 eV; (−1/−2) at 1.37 eV.", "The level (0/−1) isn't settled, since if the localised hole comes out too deep, it comes out too near the valence band. The crossing (0/−2) doesn't depend on that, and lies 1.13 eV above the valence-band top. At the level (−1/−2) the hole is localised on a pair of O that were 2.44 Å apart. Its energy is taken from the orbital that it empties, in the distorted cell with that orbital filled, since r²SCAN would spread it out, and moves with the valence-band top from r²SCAN to HSE06.", "At a charge of −2, it has 7 O at 2.27 to 2.46 Å, where Zr had 7 O at 2.05 to 2.27 Å. At a charge of 0, it has 7 O at 2.28 to 2.49 Å, where Zr had 7 O at 2.05 to 2.27 Å, and one O atom has moved 1.5 Å off its site, and two O have formed a bond of 1.51 Å. At a charge of −1 the defect has the localised hole. It is shared by two O, which close from 2.44 to 2.13 Å and hold 48% and 32% of its orbital.", "At a charge of −1 the defect can capture an electron from the conduction-band bottom, which frees 4.03 eV. The atoms then move, by 3.0 amu^½ Å in mass-weighted distance, and give 1.34 eV to phonons, so the emission peaks at 2.68 eV. Of that relaxation, 0.27 eV is the correction for the cell's size, mostly for the ions' polarisation beyond it. The motion and its forces are only those within the cell. By the forces that set off that motion, the phonons' mean energy is 65 meV, and so the Huang–Rhys factor is 21. That makes the band 0.70 eV wide at half its height in the cold, and 0.75 eV at 300 K. The two states' parabolas cross 1.3 eV up, which is the classical barrier to capture without light. Any error in HSE06's gap passes into these energies. Stiff modes rule the phonons' mean energy, so the Huang–Rhys factor is a lower bound. The electron is taken from its band's edge, though by this method it first traps itself in this crystal, by 0.17 eV, which would lower the zero-phonon line by as much. In our tests of an earlier version of this method in GaN, emission peaks were 0.15 to 0.9 eV too low, or 4 to 26% of its gap.", "These further numbers aren't settled. A state at a charge of +1 isn't counted, since this method can't put a further, loosely held hole on the same footing as the trapped first one. If it is counted, then by r²SCAN's own states, at +2, +1, 0 and −2, without the trapped one, (+1/0) lies 0.16 eV above the valence-band top. A carrier in a wide orbital is counted from its band edge there, and moves with it from r²SCAN to HSE06. The energy of so spread a hole depends on the cell. At its one k-point, the perfect crystal's highest filled level lies 0.05 eV below the valence-band top.", "By this method a hole also traps itself in the perfect crystal, by 0.35 eV, so no more than the rest of its depth binds it to the defect.", "These numbers aren't settled, and are only for information. Counted from the valence-band top, the runs put the level (0/−1) at 0.92 eV.", "O₂ is taken as no richer than at 1000 K and 1 bar, and all else is at 0 K. With the Fermi level less than 1.97 eV below the conduction-band bottom its energy is below zero, so it would form until it had pushed the Fermi level back.", "The charge −1 is stable by only 0.22 eV, which is within this method's error, so it may not be stable at all. HSE06 often makes so wide a gap too narrow, by a few tenths of an eV or, in the widest, by over 2 eV, so levels may lie further from one edge or both than is given, and one just inside the true gap may be missed. The edges' error also passes into the formation energies of charged states, and of those with a shallow or localised carrier.", "The chemical potentials rest on energies at 0 K in r²SCAN, by our DFT code, of the elements, the host and any competing phases, each relaxed within its symmetry and searched for lower magnetic states in small cells. Those phases were picked from lists of known and predicted crystals by earlier calculations and learned potentials' estimates, so one may have been missed. Unmeasured cells that seem to be only the host with a little of the guest weren't counted.", "Between the charges 0 and −2 this Sr's Bader charge changes by only 0.01 e, so the carriers that make that difference probably lie mostly on the host's atoms.", "This Sr has no valence electron left to give once the defect's charge is −2, so at 0 the further holes are on the host's atoms."], "on HSE06": ["Our DFT code then relaxed the perfect cell and six of the defect's structures in HSE06, on the same lattice. The perfect cell's atoms moved by up to 0.02 Å, which gained 0.10 eV, and the defect's structures were given the same moves beforehand. The valence-band top and the gap of 5.45 eV are HSE06's by our DFT code for the crystal's own cell, whose atoms were relaxed likewise, but on a k-mesh and with its symmetry kept. That widened the gap by 0.07 eV.", "At a charge of +2, some of the holes are in a bond between the host's own O atoms. In HSE06 the lowest such bond that we found in the perfect crystal, calculated likewise, has its own level (+2/0) 0.58 eV above the valence-band top. The defect's state in HSE06 lies 0.08 eV higher than it would with such holes in such bonds far away (by that bond's energy in the first supercell), so they are taken as the host's, and that method counts no charge from +2 up. Whether a charge more positive than +1 is stable isn't known.", "At each structure's end our DFT code searched for a lower electronic state, with the net spin free. The atoms were held in that search, so it can miss a state that is lower only once they have moved. For the states that count it found none more than 0.03 eV lower.", "At a charge of +2 the defect was also relaxed from the structure and spin that it has in DD-RSH-CAM, which gave the state that counts, whose gain on relaxing is from there.", "With r²SCAN, VASP also relaxed the states that are stable or nearly so in a larger supercell, of 144 atoms whose images lie 12.4 Å apart, and corrected them likewise. That changed their energies by +0.05 eV at 0, −0.03 eV at −1 and −0.05 eV at −2. HSE06 wasn't run in that cell, and its energies at those charges are given the same changes. Any other charge takes the change of the nearest one that was repeated without a trapped carrier. Where its own hole is spread and not trapped, that state takes the change of the one without it.", "As the Fermi level rises through the gap, the defect's charge seems to go from +2 to +1, then 0, then −2. (+2/+1) isn't settled, and came out 0.32 eV above the valence-band top and 5.13 eV below the conduction-band bottom. (+1/0) lies 0.83 eV above the valence-band top and 4.61 eV below the conduction-band bottom. (0/−2) lies 1.27 eV above the valence-band top and 4.18 eV below the conduction-band bottom. It takes more than one electron at once (negative U), and there the charge −1 lies 0.18 eV higher.", "Counting from the valence-band top, the study from r²SCAN's energies, in HSE06's gap of 5.38 eV on r²SCAN's structure, has (0/−1) unsettled at 0.92 eV; (−1/−2) at 1.35 eV. That study's energy at a charge of −1 isn't plain r²SCAN's, whose self-interaction tends to spread a carrier. The trapped hole's energy is taken from its orbital, as calculated in the same structure without that carrier.", "At a charge of −2, it has 7 O at 2.27 to 2.45 Å, where Zr had 7 O at 2.04 to 2.27 Å. At a charge of 0, it has 7 O at 2.28 to 2.48 Å, where Zr had 7 O at 2.04 to 2.27 Å, and one O atom has moved 1.5 Å off its site, and two O have formed a bond of 1.46 Å. At a charge of +1, with one unpaired electron and 78% of the atoms' spin on two O, it has 7 O at 2.25 to 2.52 Å, where Zr had 7 O at 2.04 to 2.27 Å, and one O atom has moved 1.2 Å off its site, and two O have formed a bond of 1.32 Å. At a charge of +2, it has 7 O at 2.24 to 2.60 Å, where Zr had 7 O at 2.04 to 2.27 Å, and 2 O atoms have moved 1.0 to 1.3 Å off their sites, and two O have formed a bond of 1.42 Å.", "The defect's own relaxation in HSE06 gained 0.06 eV at +2, 0.18 eV at +1, 0.04 eV at 0, 0.01 eV at −1 and 0.01 eV at −2. With self-interaction taken out, the study in r²SCAN traps a hole 1.35 eV from the valence-band top, at a charge of −1. Methods can differ by half an eV or more on such a carrier, even on one structure.", "The following capture's numbers are only for information, and aren't settled, since one of its two states isn't counted as stable. At a charge of 0 the defect can capture an electron from the conduction-band bottom, which frees 4.00 eV. The atoms then move, by 8.9 amu^½ Å in mass-weighted distance, and give 4.16 eV to phonons, which is more than that, so it gives off no light. Of that relaxation, 0.26 eV is the correction for the cell's size, mostly for the ions' polarisation beyond it. The motion and its forces are only those within the cell. Any error in HSE06's gap passes into these energies. So this capture's relaxation may include a step from one well to another, which one pair of parabolas doesn't describe, and no phonon energy, Huang–Rhys factor, barrier or width is given. This capture is at the level (0/−1), 1.45 eV above the valence-band top and 4.00 eV below the conduction-band bottom. That isn't among the levels above, since the state at a charge of −1 misses being stable by 0.18 eV where it comes nearest. In that state, with one unpaired electron and 90% of the atoms' spin on two O, it has 7 O at 2.28 to 2.48 Å, where Zr had 7 O at 2.04 to 2.27 Å.", "HSE06 often makes so wide a gap too narrow, by a few tenths of an eV or, in the widest, by over 2 eV, so levels may lie further from one edge or both than is given, and one just inside the true gap may be missed.", "The search can miss holes that are trapped on separate anions, and the hybrid was given a further start for them only where its notes say so, on one choice of atoms. So a state with several holes may lie lower than any here, by some tenths of an eV or more, which would move or add levels on the valence band's side.", "This Sr has no valence electron left to give once the defect's charge is −2, so at 0 and +2 the further holes are on the host's atoms."], "on DD-RSH-CAM": ["Our DFT code then relaxed the perfect cell and six of the defect's structures in DD-RSH-CAM, on the same lattice. The perfect cell's atoms moved by up to 0.06 Å, which gained 0.20 eV, and the defect's structures were given the same moves beforehand. The valence-band top and the gap of 6.53 eV are DD-RSH-CAM's by our DFT code for the crystal's own cell, whose atoms were relaxed likewise, but on a k-mesh and with its symmetry kept. That widened the gap by 0.14 eV. DD-RSH-CAM's share of exact exchange falls from 100% at short range to 21% at long range, which is the inverse of the crystal's electronic permittivity, and is half way between at 0.3 Å. Where a band edge is made of d levels whose shell isn't full, DD-RSH-CAM's gap can be far too wide: by 1 to 3 eV in the monoxides from MnO to NiO (Liu et al., 2020, J. Phys.: Condens. Matter 32, 015502). In our tests it is 0.7 eV too wide in TiO₂, whose shell is empty, and in LiCoO₂, whose cobalt has no moment, it is 6.5 eV where HSE06 gives 4.2.", "At a charge of +2, some of the holes are in a bond between the host's own O atoms. In DD-RSH-CAM the lowest such bond that we found in the perfect crystal, calculated likewise, has its own level (+2/0) 1.29 eV above the valence-band top. The defect's state in DD-RSH-CAM lies 0.09 eV higher than it would with such holes in such bonds far away (by that bond's energy in the first supercell), so they are taken as the host's, and that method counts no charge from +2 up. Whether a charge more positive than +1 is stable isn't known.", "At each structure's end our DFT code searched for a lower electronic state, with the net spin free. The atoms were held in that search, so it can miss a state that is lower only once they have moved. For the states that count it found none more than 0.03 eV lower.", "At a charge of +2 the defect was also relaxed from the structure and spin that it has in HSE06, which gave no clearly lower state that it holds tightly.", "With r²SCAN, VASP also relaxed the states that are stable or nearly so in a larger supercell, of 144 atoms whose images lie 12.4 Å apart, and corrected them likewise. That changed their energies by +0.05 eV at 0, −0.03 eV at −1 and −0.05 eV at −2. DD-RSH-CAM wasn't run in that cell, and its energies at those charges are given the same changes. Any other charge takes the change of the nearest one that was repeated without a trapped carrier. Where its own hole is spread and not trapped, that state takes the change of the one without it.", "As the Fermi level rises through the gap, the defect's charge seems to go from +2 to +1, then 0, then −2. (+2/+1) isn't settled, and came out 0.99 eV above the valence-band top and 5.53 eV below the conduction-band bottom. (+1/0) lies 1.57 eV above the valence-band top and 4.96 eV below the conduction-band bottom. (0/−2) lies 1.97 eV above the valence-band top and 4.56 eV below the conduction-band bottom. It takes more than one electron at once, but there the charge −1 lies 0.10 eV higher, so near that a negative U isn't shown.", "Counting from the valence-band top, the study from r²SCAN's energies, in HSE06's gap of 5.4 eV, has (0/−1) unsettled at 0.92 eV; (−1/−2) at 1.35 eV. That puts (−1/−2) 4.03 eV below HSE06's conduction-band bottom. That study's energy at a charge of −1 isn't plain r²SCAN's, whose self-interaction tends to spread a carrier. The trapped hole's energy is taken from its orbital, as calculated in the same structure without that carrier.", "At a charge of −2, it has 7 O at 2.27 to 2.46 Å, where Zr had 7 O at 2.04 to 2.28 Å. At a charge of 0, it has 7 O at 2.27 to 2.47 Å, where Zr had 7 O at 2.04 to 2.28 Å, and one O atom has moved 1.5 Å off its site, and two O have formed a bond of 1.44 Å. At a charge of +1, with one unpaired electron and 86% of the atoms' spin on two O, it has 7 O at 2.25 to 2.53 Å, where Zr had 7 O at 2.04 to 2.28 Å, and lies 0.3 Å off the site, and one O atom has moved 1.3 Å off its site, and two O have formed a bond of 1.29 Å. At a charge of +2, it has 7 O at 2.25 to 2.63 Å, where Zr had 7 O at 2.04 to 2.28 Å, and one O atom has moved 1.3 Å off its site, and two O have formed a bond of 1.39 Å.", "The defect's own relaxation in DD-RSH-CAM gained 1.49 eV at +2, 0.30 eV at +1, 0.05 eV at 0, 0.03 eV at −1 and 0.02 eV at −2. With self-interaction taken out, the study in r²SCAN traps a hole 1.35 eV from the valence-band top, at a charge of −1. Methods can differ by half an eV or more on such a carrier, even on one structure.", "The following capture's numbers are only for information, and aren't settled, since one of its two states isn't counted as stable. At a charge of 0 the defect can capture an electron from the conduction-band bottom, which frees 4.46 eV. Its luminescence isn't settled, since a carrier has a wide orbital, which in so small a cell gains too much by exchange with itself, so these numbers are only for information. The atoms then move, by 8.9 amu^½ Å in mass-weighted distance, and give 4.38 eV to phonons, so the emission peaks at 0.08 eV. Of that relaxation, 0.27 eV is the correction for the cell's size, mostly for the ions' polarisation beyond it. The motion and its forces are only those within the cell. Any error in DD-RSH-CAM's gap passes into these energies. So this capture's relaxation may include a step from one well to another, which one pair of parabolas doesn't describe, and no phonon energy, Huang–Rhys factor, barrier or width is given. This capture is at the level (0/−1), 2.07 eV above the valence-band top and 4.46 eV below the conduction-band bottom. That isn't among the levels above, since the state at a charge of −1 misses being stable by 0.10 eV where it comes nearest. In that state, with one unpaired electron and 90% of the atoms' spin on two O, it has 7 O at 2.27 to 2.48 Å, where Zr had 7 O at 2.04 to 2.28 Å.", "The search can miss holes that are trapped on separate anions, and the hybrid was given a further start for them only where its notes say so, on one choice of atoms. So a state with several holes may lie lower than any here, by some tenths of an eV or more, which would move or add levels on the valence band's side.", "This Sr has no valence electron left to give once the defect's charge is −2, so at 0 and +2 the further holes are on the host's atoms."]}, "run_times": ["HSE06 single point, with a search for lower states, in our DFT code, 2 runs (72 atoms): 518 to 689 s each on 8 vCPUs (AMD EPYC).", "HSE06 relaxation, with a search for lower states, in our DFT code, 7 runs (72 atoms): 307 to 5,909 s each on 8 vCPUs (AMD EPYC, Intel Xeon).", "HSE06 band edges of the host in our DFT code (12 atoms): 26 s on 16 vCPUs (AMD EPYC).", "HSE06 relaxation of the host's own cell in our DFT code (12 atoms): 180 s on 8 vCPUs (Intel Xeon).", "HSE06 band edges of the host in our DFT code (12 atoms): 40 s on 8 vCPUs (AMD EPYC).", "DD-RSH-CAM single point, with a search for lower states, in our DFT code, 2 runs (72 atoms): 738 to 2,410 s each on 8 vCPUs (AMD EPYC, Intel Xeon).", "DD-RSH-CAM relaxation, with a search for lower states, in our DFT code, 8 runs (72 atoms): 609 to 5,258 s each on 8 vCPUs (AMD EPYC, Intel Xeon).", "DD-RSH-CAM band edges of the host in our DFT code (12 atoms): 32 s on 16 vCPUs (AMD EPYC).", "DD-RSH-CAM relaxation of the host's own cell in our DFT code (12 atoms): 278 s on 8 vCPUs (Intel Xeon).", "DD-RSH-CAM band edges of the host in our DFT code (12 atoms): 132 s on 8 vCPUs (AMD EPYC).", "HSE06 single point of a reference in our DFT code, 2 runs (1 to 2 atoms): 17 to 41 s each on 8 vCPUs (AMD EPYC).", "r²SCAN single point, with a search for lower states, in our DFT code, 4 runs (72 atoms): 38 to 174 s each on 8 vCPUs (AMD EPYC, Intel Xeon).", "r²SCAN single point of a reference in our DFT code, 2 runs (1 to 2 atoms): 3 to 8 s each on 8 vCPUs (AMD EPYC)."]}